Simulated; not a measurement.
{"formula": "Ca2YWO6", "space_group": "C2/m", "property": "magnetic ordering temperature, exchange couplings and magnons", "method": {"name": "r²SCAN+U (U = 3 eV on W) fit to collinear orders' energies, with a classical Monte Carlo", "program": "The DFT code and UppASD 6.0.2", "known_error": "On oxides and fluorides with a U it was mostly too low, and came within a quarter of the measured ordering temperature for 7 of 9 in our first test but only 1 of 11 in a second, where it gave 0.1 to 2 times the measured one, and it was far too high for a ferromagnetic iodide."}, "notes": ["These values belong to the calculated collinear order, which may well not be the real one, and another order would have others.", "The couplings are from the energies of collinear orders, with the relaxed crystal held. 18 runs were made, in cells of up to 40 atoms. The k-meshes have 16 to 36 points.", "The Curie–Weiss temperature is much rougher than an ordering temperature, and can have the wrong sign where couplings compete.", "A coupling's neighbours are the number of such pairs that an atom of its first site has, on average.", "With the same couplings, quantum spins S would have mean-field and Curie–Weiss temperatures (S + 1)/S times as large as these classical ones.", "With a U the couplings and magnons may still be too strong. Classical spins order too low, which can hide that in the temperature.", "The values leave out spin–orbit coupling.", "The remaining notes are on the crystal's structure and ground state.", "The gap in r²SCAN+U may be too narrow, but a U on Mo or W can also open a gap in a crystal that is really a metal.", "The magnetic orders were compared without spin–orbit coupling, which is strong on W, and can change which is lowest.", "r²SCAN+U can choose the wrong magnetic order, or give one to a crystal that really has none.", "A U can give moments to a compound with one d electron that really has none, as it does the metal SrVO₃, and VO₂, whose ions really pair."], "caution": "The crystal's structure or ground state is in some doubt; see the notes after the results.", "structure": {"cell": {"a": 9.744, "b": 5.799, "c": 5.704, "beta": 124.89}, "sites": [["Ca", "4i", 0.2479, 0, 0.7145], ["Y", "2a", 0, 0, 0], ["W", "2d", 0, 0.5, 0.5], ["O", "4i", 0.2755, 0, 0.1556], ["O", "8j", 0.0689, 0.2596, 0.3327]], "relaxed_in": "r²SCAN+U (U = 3 eV on W)", "starting_structure": "a calculated one from the Alexandria database"}, "values": {"neel_temperature_K": null, "mean_field_temperature_K": 38, "curie_weiss_temperature_K": -40, "model_keeps_the_order": null, "magnon_bandwidth_meV": null, "mean_spins_with_what_they_induce_μB": {"W": 1.0}, "chief_couplings": [{"pair": "W–W", "distance_Å": 5.67, "neighbours": 4, "spins": "half opposed", "J_meV": 0.21}, {"pair": "W–W", "distance_Å": 5.7, "neighbours": 2, "spins": "opposed", "J_meV": -1.35}, {"pair": "W–W", "distance_Å": 5.73, "neighbours": 4, "spins": "half opposed", "J_meV": 0.0}, {"pair": "W–W", "distance_Å": 5.8, "neighbours": 2, "spins": "opposed", "J_meV": -3.9}, {"pair": "W–W", "distance_Å": 8.13, "neighbours": 4, "spins": "parallel", "J_meV": -0.16}]}, "ground_state": {"method": "r²SCAN+U", "program": "dft", "energy_above_hull_meV_per_atom": 83, "magnetic_order": "antiferromagnetic"}, "notes_on_the_results": {"notes": ["They are fitted to E = −Σ J e·e over pairs of unit vectors, so a positive J favours parallel spins. There are 6 couplings, out to 8.1 Å, which take in those of longer bonds. Of the couplings, 1 is too small to tell from none, and taken as none. The fit misses the energies by 0.00 meV per spin, where those energies span 11 meV per spin.", "All of one atom's couplings add up to: W +9.84 meV. In such a sum each counts as positive where it favours this order. In the model, parallel spins lie 10 meV per spin above this order, with the structure held.", "Cooling periodic samples in UppASD finds nothing that counts as another order, but minimising the model's energy in our own scripts finds a coplanar state, such as a spiral, 0.01 meV per spin below this order. That gain is 0.1% of that state's energy. In that state the W–W pairs at 5.67 Å that are opposed in this order have a mean cosine of +0.03, and the W–W pairs at 5.67 Å that are parallel in this order have a mean cosine of +0.03. The gain is under twice what the fit misses its own energies by, so it doesn't show which state is really lower.", "In a classical Monte Carlo (UppASD) a sample that wasn't shaped for the lower state orders at 12 K, against 38 K in mean field. Since that state isn't the collinear order that was calculated, only the mean-field figure, which is nearly the same for both, is given as a value. In one direction the order has next to no stiffness, so the Monte Carlo's figure depends much on the shape of the sample that was simulated, and isn't given as a value.", "The remaining notes are on the crystal's structure and ground state.", "The lowest calculated mixture of competing phases rests on the fitted energy of W, with which that metal's compounds are usually off by 0.1 eV for each of its atoms, and seldom by over 0.3. Alloys and other metal-rich compounds of W are left out in r²SCAN+U, and one of them might lower the mixture."]}, "run_times": {"this_property": ["r²SCAN+U single point, 12 runs (spin-polarised): from 8 s (20 atoms, 36 k-points) to 32 s (40 atoms, 16 k-points) on 16 vCPUs, summing to 3.1 min.", "r²SCAN+U single point, 6 runs (20 atoms, spin-polarised): from 17 s to 21 s (both of those: 32 k-points) on 4 vCPUs (AMD EPYC), summing to 1.9 min.", "UppASD, classical Heisenberg Monte Carlo temperature scan with the model's ground state and spin waves (2 spins and 16 couplings per cell, supercells of some thousands of spins): 63 s on 16 vCPUs (AMD EPYC).", "Together these used 73 vCPU-minutes."]}}